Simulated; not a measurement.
{"film": "organosilicate glass (SiCOH) with one methyl group to each Si", "guest": "Li", "charge": "+1", "method": "Plane-wave PAW DFT in our DFT code, at Γ, in fixed periodic cells with one added atom of the guest. Many starts were proposed by a learned potential, and r²SCAN found every structure here, with a cutoff of 330 eV, coarse grids and a held total spin. Energies are single points at those structures, with a free spin and the program's search for lower electronic states, in r²SCAN, r²SCAN+rVV10 and PBEsol at 570 eV, and in HSE06 and DD-PBE0 at 510 eV. (The cutoffs are smooth, and the program's warnings quote their upper ends, 10% higher.) Another method may prefer another site, spin or path than r²SCAN's. DD-PBE0 is PBE0 with 1/ε∞ of exact exchange, here 0.47. A full shell with a wide gap was tested for a magnetic state only in r²SCAN. There is no spin–orbit coupling, and no thermal or zero-point term. A cell's highest filled and lowest empty Kohn–Sham levels are given where they lie at the guest, shifted for its images, which can put them outside the gap.", "cells": "The film is modelled by 5 periodic cells, with no surface, which were chosen from 12 for a low energy and a wide gap. Each was built from chosen groups, with no dangling bond, by Wooten, Winer and Weaire's bond switching on our own rough springs, at a chosen 1.3 g/cm³, so its chemistry is assumed, and a deposited film has more defects. The learned potential PET-MAD-S 1.6 then relaxed each, with or without a brief anneal, and kept whichever of 70 or more local disturbances lowered it, and r²SCAN+rVV10 relaxed it to zero stress. This record uses 3 of them.", "check_against_measurements": "This film and charge haven't been checked. In the method's main check, which it missed, singly charged ions' barriers in SiO₂ and As₂Se₃ were about a quarter too low. Six looser comparisons were from 56% too low to 31% too high, and four disputed or doubtful measurements were missed by factors of 2 to 9.", "known_errors": "Cells' barriers scatter by a median 21% of their mean. A missed chain leaves a barrier too high, and a missed site too low. Searched twice as hard from another seed, 11 barriers under 2.8 eV moved by a mean of 7% (37% at worst). Higher ones are usually too high: 11 moved by a mean of 12% (39% at worst), mostly downwards. The RPA, at r²SCAN's structures, differed from 113 full shells' barriers by a mean of 4%, and VASP's r²SCAN from 14 barriers by 1%. In cells four times as large, 9 barriers at charge +1 moved by a mean of 1.4%, and 3 other saddles weren't found again. Real films have rarer and deeper traps, and other defects, than a few small cells do.", "film_alone": {"atoms_in_a_cell": {"Si": 22, "C": 22, "O": 33, "H": 66}, "density_g_per_cm3": 1.5, "r²SCAN_permittivity_at_Γ_as_a_median_of_three_cells": {"static": 3.07, "optical": 2.14}, "gap_at_Γ_eV": {"r²SCAN": 6.06, "r²SCAN+rVV10": 5.91, "PBEsol": 5.47, "HSE06": 6.88, "DD-PBE0": 9.55}}, "definitions": "A cell's barrier is the highest top on the lowest chain of hops found that takes the guest from its lowest site to a site at least 10 Å away, and counts from the lowest site. The search, in r²SCAN, pulled the guest from the low sites in many directions, ran elastic bands between some of them, converged the saddles that mattered, and relaxed to both sides of each. The other methods were run only at the first site and r²SCAN's one or two highest tops, so they can miss their own highest. It's that atom's own barrier, with no field and no other defect. The charge is the whole cell's, and the barrier has no correction for its images. The film's strain energy is that of its atoms as they stand, with the guest taken away, over the untouched film. Its lasting change compares the last site with the first, each emptied and relaxed. Two of the film's atoms count as bonded up to 0.33 Å over their covalent radii's sum, unless both are Si, Ge, B or P and they share two or more N, O or C neighbours. A bond is listed as broken or made only if their distance also changes by over 0.5 Å, and a metal's contacts with metals, Si or Ge aren't listed.", "this_charge's_mean_energy_over_the_stablest_at_mid-gap_eV": {"r²SCAN": 0.0, "HSE06": 0.0}, "mean_barrier_eV": {"r²SCAN": 0.91, "r²SCAN+rVV10": 0.92, "PBEsol": 0.88, "HSE06": 0.89, "DD-PBE0": 0.88}, "methods_spread_percent_of_r²SCAN's": 4, "methods_agree_on_the_cells'_order": true, "rates": {"about": "log₁₀ of the rate a second of such a move, from each method's mean barrier, with an assumed prefactor of 10¹³ a second, no field, and the film and the charge unchanged. An error of 0.2 eV is 1.5 powers of ten at 400 °C.", "100 °C": {"r²SCAN": 0.7, "r²SCAN+rVV10": 0.6, "PBEsol": 1.1, "HSE06": 1.0, "DD-PBE0": 1.1, "r²SCAN's_slowest_and_fastest_cells": [-2.8, 5.7]}, "400 °C": {"r²SCAN": 6.2, "r²SCAN+rVV10": 6.1, "PBEsol": 6.4, "HSE06": 6.3, "DD-PBE0": 6.4, "r²SCAN's_slowest_and_fastest_cells": [4.2, 8.9]}}, "by_cell": {"cell 1": {"search": "97 pulls and 2 bands met 49 sites and 11 converged saddles, in 5,354 force calls, of which the last 3,918 gained little or nothing.", "barrier_eV": {"r²SCAN": 1.17, "r²SCAN+rVV10": 1.21, "PBEsol": 1.17, "HSE06": 1.1, "DD-PBE0": 1.07, "RPA on r²SCAN's orbitals, at Γ only, with a screening cutoff of 400 eV": 1.17}, "r²SCAN": {"lowest_site": {"film's_bonds_changed": "none", "neighbours_Å": "O 2.02, O 2.06, O 2.10, O 2.23", "guest's_Bader_charge_e": 0.92, "cell's_moment_μB": 0, "film's_strain_energy_eV": 0.59, "atoms_within_3.6_Å_of_the_guest_xyz": "O 1.87 0.19 -0.73; O -1.23 -0.15 1.64; O -0.90 -1.28 -1.40; O 0.06 1.81 -1.30; O 1.10 0.63 2.31; Si 1.67 1.63 -1.52; O -2.36 0.86 -1.37; Si -2.47 -0.76 -1.36; Si -0.38 0.42 2.95; O 2.37 -1.90 0.73; Si 3.07 -0.56 0.13; Si -1.46 2.11 -1.87; Si -2.61 -1.09 1.63; O -3.08 -1.19 0.08; Si -0.03 -2.40 -2.28; O 1.06 -3.02 -1.26; O 0.18 -3.22 1.24; Si 1.51 -3.22 0.29"}, "highest_top": {"distance_from_the_lowest_site_Å": 6.6, "film's_bonds_changed_since_then": "none", "neighbours_Å": "O 1.94, H 2.07, H 2.13, H 2.17, O 2.46, O 2.48", "guest's_Bader_charge_e": 0.92, "cell's_moment_μB": 0, "film's_strain_energy_eV": 0.71, "atoms_within_3.6_Å_of_the_guest_xyz": "O -0.37 0.43 1.85; H -1.62 -0.16 -1.28; H 0.95 0.33 -1.88; H 1.85 1.03 -0.49; H -0.95 -1.81 -0.91; C 1.36 1.25 -1.44; O -1.05 2.19 -0.38; O 1.58 -1.16 1.53; C -1.56 -1.21 -1.59; Si 1.04 -0.04 2.58; Si -1.96 0.01 2.12; Si 0.14 2.64 -1.42; O -2.05 -1.52 1.61; H -1.10 -1.24 -2.58; O -2.80 0.95 1.09; Si -2.64 2.12 -0.02; H 2.17 1.53 -2.12; H 2.38 1.84 1.71"}, "hops": [{"top_eV": 0.78, "neighbours_at_the_top_Å": "O 2.02, O 2.02, O 2.21", "next_site_eV": 0.21, "neighbours_there_Å": "O 2.02, O 2.02, O 2.02, O 2.07", "guest_moves_Å": 5.2, "film's_largest_move_Å": 1.3, "lesser_sites_passed": 1}, {"top_eV": 1.17, "neighbours_at_the_top_Å": "O 1.94, H 2.07, H 2.13, H 2.17, O 2.46, O 2.48", "next_site_eV": 0.97, "neighbours_there_Å": "O 1.89, O 1.91", "guest_moves_Å": 5.1, "film's_largest_move_Å": 1.9, "lesser_sites_passed": 4}, {"top_eV": 1.1, "neighbours_at_the_top_Å": "O 1.92, O 2.44, O 2.44", "next_site_eV": 0.02, "neighbours_there_Å": "O 2.00, O 2.03, O 2.10, O 2.49", "guest_moves_Å": 4.5, "film's_largest_move_Å": 1.2}], "film's_bonds_changed_at_the_end": "none", "lasting_change_in_the_film_eV": 0.0}}, "cell 2": {"search": "100 pulls and 6 bands met 45 sites and 15 converged saddles, in 4,301 force calls, of which the last 3,584 gained little or nothing.", "barrier_eV": {"r²SCAN": 0.54, "r²SCAN+rVV10": 0.55, "PBEsol": 0.48, "HSE06": 0.5, "DD-PBE0": 0.51}, "r²SCAN": {"lowest_site": {"film's_bonds_changed": "none", "neighbours_Å": "O 1.98, O 2.04, O 2.04", "guest's_Bader_charge_e": 0.92, "cell's_moment_μB": 0, "film's_strain_energy_eV": 0.62, "atoms_within_3.6_Å_of_the_guest_xyz": "O 0.16 1.88 -0.60; O -1.41 -0.89 -1.18; O 1.67 -1.10 0.40; H -1.36 0.90 1.70; H 1.45 -0.33 -2.20; O 2.05 1.34 1.07; Si -0.42 -1.96 -1.98; Si 1.74 2.28 -0.22; O 0.21 -2.86 -0.78; Si 2.67 -0.15 1.35; Si -2.65 0.12 -1.66; C 0.89 -0.99 -2.86; Si 1.66 -2.71 -0.03; Si -0.86 2.60 -1.72; O -1.87 1.43 -2.22; C -1.85 0.83 2.67; O 2.65 1.77 -1.45; H -3.35 1.21 0.46"}, "highest_top": {"distance_from_the_lowest_site_Å": 5.4, "film's_bonds_changed_since_then": "none", "neighbours_Å": "O 1.84, O 1.93, H 2.00, H 2.15", "guest's_Bader_charge_e": 0.91, "cell's_moment_μB": 0, "film's_strain_energy_eV": 0.6, "atoms_within_3.6_Å_of_the_guest_xyz": "O -0.97 0.68 -1.40; O 1.25 0.88 1.18; H -0.76 -1.45 1.15; C 0.30 -1.70 1.28; H 0.75 -1.99 0.32; Si 1.27 -0.41 2.21; O 0.83 2.43 -0.85; Si 2.03 1.92 0.13; Si -2.38 -0.19 -1.51; Si -0.66 2.32 -1.49; H -1.30 -2.35 -1.16; O -2.98 -0.15 0.01; H 2.77 0.15 -1.40; H -2.03 1.24 2.03; H 0.24 -2.61 1.86; C -1.89 -1.90 -1.97; H -0.78 2.45 2.34; C 3.26 0.93 -0.81; O -1.76 3.05 -0.57; O 0.47 -0.02 3.55"}, "hops": [{"top_eV": 0.31, "neighbours_at_the_top_Å": "O 1.94, O 1.98, H 2.01", "next_site_eV": 0.06, "neighbours_there_Å": "O 1.99, O 2.03, O 2.06, H 2.15", "guest_moves_Å": 2.6, "film's_largest_move_Å": 0.7}, {"top_eV": 0.54, "neighbours_at_the_top_Å": "O 1.84, O 1.93, H 2.00, H 2.15", "next_site_eV": 0.07, "neighbours_there_Å": "O 2.05, O 2.07, O 2.08", "guest_moves_Å": 4.6, "film's_largest_move_Å": 1.5, "lesser_sites_passed": 1}, {"top_eV": 0.44, "neighbours_at_the_top_Å": "O 1.99, O 2.00, H 2.02, H 2.08", "next_site_eV": 0.29, "neighbours_there_Å": "O 1.95, H 1.96, H 1.98, O 2.00, H 2.01", "guest_moves_Å": 3.1, "film's_largest_move_Å": 2.3, "lesser_sites_passed": 2}, {"top_eV": 0.45, "neighbours_at_the_top_Å": "O 1.87, H 1.89, H 2.00, H 2.03, H 2.07", "next_site_eV": 0.19, "neighbours_there_Å": "O 1.92, O 1.98, H 2.02, H 2.19", "guest_moves_Å": 2.2, "film's_largest_move_Å": 0.9}], "film's_bonds_changed_at_the_end": "none", "lasting_change_in_the_film_eV": 0.0}}, "cell 3": {"search": "124 pulls and 8 bands met 93 sites and 23 converged saddles, in 8,026 force calls, of which the last 3,576 gained little or nothing.", "barrier_eV": {"r²SCAN": 1.0, "r²SCAN+rVV10": 0.99, "PBEsol": 0.98, "HSE06": 1.07, "DD-PBE0": 1.08}, "r²SCAN": {"lowest_site": {"film's_bonds_changed": "none", "neighbours_Å": "O 1.95, O 1.98, O 2.07, O 2.12", "guest's_Bader_charge_e": 0.92, "cell's_moment_μB": 0, "film's_strain_energy_eV": 0.64, "atoms_within_3.6_Å_of_the_guest_xyz": "O 1.77 0.23 0.79; O -1.28 -0.03 -1.51; O -0.35 1.09 1.72; O 0.64 -1.57 -1.26; Si -0.82 -1.54 -2.01; Si 1.26 1.18 2.04; O -2.65 0.02 1.49; H -1.71 2.52 -0.05; Si 3.15 0.10 -0.11; Si -1.80 0.94 2.52; H 2.18 1.08 -2.13; Si -2.65 0.89 -1.66; H -1.94 -2.75 -0.23; Si 2.07 -2.41 -1.35; O 3.18 -1.42 -0.69; C -2.24 2.56 -1.00"}, "highest_top": {"distance_from_the_lowest_site_Å": 4.3, "film's_bonds_changed_since_then": "none", "neighbours_Å": "O 1.96, O 1.99", "guest's_Bader_charge_e": 0.94, "cell's_moment_μB": 0, "film's_strain_energy_eV": 0.74, "atoms_within_3.6_Å_of_the_guest_xyz": "O -0.21 -1.64 -1.05; O -0.09 -1.39 1.43; H 1.07 0.71 -2.14; Si -0.71 -2.45 0.31; O 2.41 -0.81 1.11; H 2.45 -0.13 -1.37; O -2.80 0.25 0.13; C 1.77 -0.13 -2.22; Si 1.35 -1.33 2.25; Si 0.85 -1.74 -2.31; H 0.09 3.05 -0.14; O -2.32 -2.33 0.37; H -2.21 0.04 -2.65; H 1.25 0.89 3.20"}, "hops": [{"top_eV": 0.88, "neighbours_at_the_top_Å": "O 1.89, O 1.98, O 2.25", "next_site_eV": 0.74, "neighbours_there_Å": "O 1.90, O 1.93, O 2.37", "guest_moves_Å": 3.1, "film's_largest_move_Å": 1.9, "lesser_sites_passed": 1}, {"top_eV": 1.0, "neighbours_at_the_top_Å": "O 1.96, O 1.99", "next_site_eV": 0.6, "neighbours_there_Å": "O 1.96, O 2.01, O 2.03", "guest_moves_Å": 3.0, "film's_largest_move_Å": 1.5, "lesser_sites_passed": 2}, {"top_eV": 0.95, "neighbours_at_the_top_Å": "O 1.98, O 2.06, O 2.38", "next_site_eV": 0.33, "neighbours_there_Å": "O 1.93, O 1.93, O 1.94", "guest_moves_Å": 4.2, "film's_largest_move_Å": 1.4, "lesser_sites_passed": 1}], "film's_bonds_changed_at_the_end": "none", "lasting_change_in_the_film_eV": 0.23}}}, "run_times": ["further relaxations at one charge, in r²SCAN at the searches' cutoff, in our DFT code, 3 runs (144 atoms): 696 to 920 s each on 8 vCPUs (AMD EPYC, Intel Xeon).", "a stretch of the search for hops, in r²SCAN at the searches' cutoff, in our DFT code, 7 runs (144 atoms): 590 to 7,494 s each on 8 vCPUs (AMD EPYC, Intel Xeon).", "single points in r²SCAN, with the search for lower states, in our DFT code, 8 runs (143 to 144 atoms): 97 to 261 s each on 8 vCPUs (AMD EPYC, Intel Xeon).", "single points in r²SCAN, then r²SCAN+rVV10, then PBEsol, with the search for lower states, in our DFT code, 9 runs (144 atoms): 77 to 148 s each on 8 vCPUs (AMD EPYC, Intel Xeon).", "single points in HSE06, then DD-PBE0, with the search for lower states, in our DFT code, 9 runs (144 atoms): 13 to 26 s each on one H200.", "relaxations of the film with the guest taken out, in r²SCAN at the searches' cutoff, in our DFT code, 3 runs (143 atoms): 202 to 296 s each on 4 vCPUs (AMD EPYC).", "single point with r²SCAN, then the RPA, in our DFT code, 3 runs (144 atoms): 49 to 51 s each on one H200."]}